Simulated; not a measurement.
{"formula": "PmMnOSe2", "space_group": "P4/nmm", "property": "band gap", "method": {"name": "HSE06, without phonons or spin–orbit coupling", "program": "our DFT code", "known_error": "In our tests HSE06 and r²SCAN disagreed on which magnets are half-metals, as on Co₂MnSi and Co₂FeSi, and we have no test of one spin's gap against measurement."}, "notes": ["HSE06 exaggerates a metal's splitting of the spins, and can make a half-metal of one that really has no such gap, or no moments.", "The calculation keeps the crystal's symmetry, so it could miss a gap that needs orbitals or charges to order, or atoms to pair.", "The remaining notes are on the crystal's structure and ground state.", "Pm is calculated as trivalent, with its 4f electrons held in the core, so their moment and levels are left out. Its PAW file is pslibrary's, regenerated with an added f projector that was set by agreement with VASP.", "Without a U, r²SCAN can turn an insulating sulfide or selenide with moments into a metal, as r²SCAN did GaV₄S₈ in our tests, though most such metals had no gap in HSE06 either.", "r²SCAN can give a metal moments that are too large, or that the real one lacks, and can choose the wrong order."], "caution": "The crystal's structure or ground state is in some doubt; see the notes after the results.", "values": {"band_gap_eV": 0.0, "gap_of_one_spin_eV": 1.7}, "structure": {"origin_choice": 2, "cell": {"a": 3.91, "c": 13.216}, "sites": [["Pm", "2c", 0.25, 0.25, 0.0922], ["Mn", "2c", 0.25, 0.25, 0.6032], ["O", "2a", 0.75, 0.25, 0], ["Se", "2c", 0.25, 0.25, 0.4123], ["Se", "2c", 0.25, 0.25, 0.784]], "relaxed_in": "r²SCAN", "starting_structure": "a calculated one from the Alexandria database"}, "ground_state": {"method": "r²SCAN", "program": "our DFT code", "energy_above_hull_meV_per_atom": 57, "band_gap_eV": 0.0, "magnetic_order_without_4f_moments": "ferromagnetic", "kind_of_order_is_decided_in_this_method": false}, "notes_on_the_results": {"notes": ["It is a half-metal in HSE06: the minority spin has a gap of 1.70 eV, with the Fermi level about 0.3 eV above the gap's lower edge.", "In r²SCAN it is a half-metal too.", "The remaining notes are on the crystal's structure and ground state.", "The magnetic order is undecided, since the lowest states are too close to rank with confidence.", "The Mn ions lie on a symmetry axis and, by a rough count from the net moment, may have their d level partly filled, and no run started from a Jahn–Teller distortion that alternates from ion to ion. So r²SCAN could have missed a gap that needs such a distortion, or an order of the orbitals or charges."]}, "run_times": {"this_property": ["Our DFT code, HSE06 single point with band energies, 2 runs (10 atoms, 98 k-points, bands at 9 k-points, spin-polarised): 5.0 min each on 16 vCPUs (AMD EPYC).", "Our DFT code, PBEsol+U single point, 2 runs (10 atoms, 16 k-points, spin-polarised): 6 to 8 s each on 4 vCPUs (AMD EPYC).", "Our DFT code, PBEsol+U search for the lowest filling of the orbitals (10 atoms, 16 k-points, spin-polarised, light settings): 6 s on 4 vCPUs (AMD EPYC).", "Together these used 2.7 vCPU-hours."]}}